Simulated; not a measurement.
{"formula": "Ca2CuF6", "space_group": "P4_2/mnm", "property": "relaxed structure and formation energy", "method": {"name": "r²SCAN+U (U = 3 eV on Cu)", "program": "dft", "known_error": "On oxides, oxysalts and halides of mono- and divalent Cu in our tests, each left out of the fit of its elements' energies, it missed measured formation enthalpies by 0.02 eV per atom on average. Its competing phases and elements may have used any of our builds. Put on one zero, their energies agreed within 0.13 meV per atom in nine of ten, but about one magnetic run in fifty ended in another state."}, "notes": ["A learned potential took the relaxation's first steps, and DFT finished it. No distortion of lower symmetry was looked for, except any that an order of spins or orbitals brings, so the crystal may be unstable against one.", "The hull is built from a list of measured and predicted phases of these elements, in the same method. Most of those were relaxed by a learned potential and then loosely by DFT, which in a few left the potential's cell as it was.", "The energies of the metals with a U, and of O₂, F₂ and Cl₂, each have a shift that is fitted to measured formation enthalpies.", "A label such as F1 counts that element's sites, in the structure's order.", "The formation energy is relative to fcc Ca, Cu's fitted energy and F₂'s fitted energy.", "In our tests on five chlorides and bromides, the gap in r²SCAN with a U was up to 1.5 eV too narrow. We have tested no fluoride, whose gap may be several eV too narrow.", "r²SCAN+U can choose the wrong magnetic order, or give one to a crystal that really has none."], "caution": "Some of these results are doubtful; see the notes after them.", "structure": {"cell": {"a": 4.96, "c": 10.343}, "sites": [["Ca", "4e", 0, 0, 0.334], ["Cu", "2a", 0, 0, 0], ["F", "4f", 0.2761, 0.2761, 0], ["F", "8j", 0.3128, 0.3128, 0.3424]], "relaxed_in": "r²SCAN+U (U = 3 eV on Cu)", "before_relaxation": {"source": "a calculated one from the Alexandria database", "space_group": "P4_2/mnm", "cell": {"a": 5.048, "c": 10.374}, "sites": [["Ca", "4e", 0, 0, 0.3339], ["Cu", "2a", 0, 0, 0], ["F", "4f", 0.2827, 0.2827, 0], ["F", "8j", 0.3129, 0.3129, 0.3435]]}}, "values": {"formation_energy_eV_per_atom": -3.383, "energy_above_hull_meV_per_atom": 95, "band_gap_eV": 2.87, "gap_is_direct": true, "least_direct_gap_eV": 2.87, "density_g_per_cm3": 3.36, "volume_Å3_per_atom": 14.14, "magnetic_order": "ferromagnetic", "kind_of_order_is_decided_in_this_method": false, "net_moment_μB_per_formula_unit": 1.0, "dimensions_of_bonding": 3, "is_polar": false, "nearest_neighbours_Å": {"Cu–F": 1.94, "Ca–F": 2.2}, "neighbours": {"Ca": "6 F (2 at 2.20, 2 at 2.25 and 2 at 2.33 Å) [CaF₆ octahedron, angles 71 to 102°]", "Cu": "6 F (2 at 1.94 and 4 at 2.09 Å) [CuF₆ octahedron, angles 78 to 102°]", "F1": "1 Cu at 1.94 Å and 2 Ca at 2.33 Å", "F2": "1 Cu at 2.09 Å and 2 Ca at 2.20 and 2.25 Å"}, "shortest_distances_of_other_pairs_Å": {"Ca–Ca": 3.43, "Ca–Cu": 3.45}, "lowest_mixture_of_other_formulas": [{"formula": "CaCuF4", "space_group": "I4/mcm", "share_of_atoms": 0.667, "formation_energy_eV_per_atom": -3.088, "structure_is_from": "the Materials Project"}, {"formula": "CaF2", "space_group": "Fm-3m", "share_of_atoms": 0.333, "formation_energy_eV_per_atom": -4.259, "structure_is_from": "the Materials Project"}], "energy_above_that_mixture_meV_per_atom": 95}, "notes_on_the_results": {"notes": ["Another state ties with parallel spins, which are shown by convention.", "The lowest orders that were compared lie within 1 meV per magnetic atom of each other, so in this method the crystal would order only below about 10 K, if at all, unless other pairs of spins couple more strongly.", "Through its 6 F, Ca shares edges with 1 Ca and 1 Cu, and corners with 4 Ca (Ca–F–Ca 123°) and 4 Cu. Through its 6 F, Cu shares edges with 2 Ca, and corners with 8 Ca.", "Another structure of this formula, one built by analogy with a form of Sr₂CuF₆, in space group Cmce, lies 91 meV per atom below the crystal. That structure has a formation energy of −3.474 eV per atom and 12.8 Å³ per atom, and is listed with 18 atoms in its primitive cell. On its own mesh of k-points, that structure's gap is 3.7 eV in r²SCAN+U (a full calculation may find another magnetic order, and a gap that differs by about 1 eV).", "The magnetic order is undecided, since the lowest states are too close to rank with confidence.", "The gap depends on the order: in r²SCAN+U and on the same k-points, another state, with opposed spins and no net moment, has a gap that is 0.11 eV wider.", "Occupations of the d shells' natural orbitals, out of 1 for each spin, with U = 3 eV on Cu: Cu, majority 1.00, 0.99 × 4 and minority 1.00 × 3, 0.99, 0.17.", "The electrons with a U may settle in several states, and this is the lowest that a search found in this cell.", "The band gap is direct, at Γ. Both edges of the gap belong to the minority spin."]}, "run_times": {"relaxation_and_ground_state": ["The learned potential PET-MAD, first guess at the structure, which DFT may not use (18 atoms): 12 s on 4 vCPUs (AMD EPYC).", "r²SCAN+U single point, 9 runs (18 atoms): from 8 s (18 k-points, spin-polarised, light settings) to 34 s (144 k-points, spin-polarised) on 4 vCPUs (AMD EPYC), summing to 2.5 min.", "r²SCAN+U single point, 5 runs (spin-polarised): from 14 s (36 atoms, 32 k-points, light settings) to 37 s (36 atoms, 72 k-points) on 16 vCPUs, summing to 1.7 min.", "r²SCAN+U search for the lowest filling of the orbitals, 2 runs (18 atoms, 8 k-points, spin-polarised, light settings): 10 to 71 s each on 4 vCPUs (AMD EPYC).", "r²SCAN+U relaxation (18 atoms, 75 k-points, spin-polarised, 6 steps): 9 s on 16 vCPUs (AMD EPYC).", "r²SCAN+U single point with band energies, 2 runs (18 atoms, 144 k-points, spin-polarised): 12 s (bands at 26 k-points) and 24 s (bands at 46 k-points) on 16 vCPUs.", "Together these used 56 vCPU-minutes."]}}